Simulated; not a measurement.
{"formula": "Y3RhAg2In3", "space_group": "P-62m", "property": "plasma frequency and Fermi velocity", "method": {"name": "r²SCAN", "program": "The DFT code and BoltzTraP2 26.3.1", "known_error": "In our tests on 28 metals, its plasma frequencies missed the measured ones by 13% in the median and were mostly too high, most of all in the magnets Fe and FeSn, at 1.7 and 2.6 times the measured."}, "notes": ["BoltzTraP2 interpolated the bands from 108 irreducible k-points. The sums over the Fermi surface are at 300 K, without spin–orbit coupling. The plasma frequency is Drude's, unscreened. All electrons are taken to have one mean free path λ, which isn't calculated. Correlations that make electrons heavier are left out."], "structure": {"cell": {"a": 7.734, "c": 3.907}, "sites": [["Y", "3f", 0.3954, 0, 0], ["Rh", "1a", 0, 0, 0], ["Ag", "2d", "1/3", "2/3", 0.5], ["In", "3g", 0.7451, 0, 0.5]], "relaxed_in": "r²SCAN", "starting_structure": "a calculated one from the Open Quantum Materials Database"}, "values": {"plasma_frequency_eV": 3.53, "rms_fermi_velocity_1e5_m_per_s": 4.15, "resistivity_times_mean_free_path_1e-16_ohm_m2": 17.5, "lowest_plasma_frequency_eV": 2.72, "highest_plasma_frequency_eV": 4.75, "resistivity_times_mean_free_path_along_best_axis_1e-16_ohm_m2": 9.05, "resistivity_times_mean_free_path_along_worst_axis_1e-16_ohm_m2": 32.6}, "ground_state": {"method": "r²SCAN", "program": "dft", "energy_above_hull_meV_per_atom": 12, "magnetic_order": "none"}, "notes_on_the_results": {"notes": ["The plasma frequency is 2.72 eV in the ab plane and 4.75 along c, with a root mean square of 3.53. On their own k-mesh, these sums have 0.62 states per eV and atom at the Fermi level.", "The resistivity times λ is 32.6 × 10⁻¹⁶ Ω m² in the ab plane and 9.05 along c, with a harmonic mean of 17.5."]}, "run_times": {"this_property": ["r²SCAN single point with band energies (9 atoms, 250 k-points, bands at 49 k-points): 25 s on 4 vCPUs (AMD EPYC).", "r²SCAN single point with band energies, 2 runs (9 atoms, 250 k-points): 13 s (bands at 108 k-points) and 23 s (bands at 320 k-points) on 16 vCPUs (AMD EPYC).", "BoltzTraP2, band interpolation and Boltzmann transport, 2 runs (9 atoms, 6 bands): 5 s (108 irreducible k-points) and 6 s (49 irreducible k-points) on 4 vCPUs (AMD EPYC).", "Together these used 12 vCPU-minutes."]}}